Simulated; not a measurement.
{"material": "Cu(001) on TiO₂(101) (rutile structure)", "family": "metal films on oxides and halides", "design": {"metal": "Cu(001)", "substrate": "TiO2(101)"}, "interface": "Cu(001) on TiO₂(101) (rutile structure)", "metal_structure": "fcc", "model": "A clean film on a clean face, at 0 K. It is strained to a common cell with at least six of its atoms to a layer, and never to a smaller one or a multiple of that, even where the two lattices match, so it usually meets the face at many different sites. The work of adhesion is the work to part them, or twice the metal's surface energy if that is less. The contact angle follows from it by the Young–Dupré equation.", "method": "r²SCAN+rVV10 with PAW at 450 eV, in the DFT code. The learned potential PET-MAD searched for the face's reconstruction and the film's placing, and DFT relaxed the lowest that it found, with the ceramic's lower half held and the film's outer layers rigid. There is no dipole correction. Each material's crystal and surface energy, and an insulator's band edges, were calculated once beforehand, and aren't among this design's timed runs.", "check_against_measurements": {"summary": "The work of adhesion was compared with published wetting, mostly read at second hand (Harding 1970, Ogino 1973, Li 1992, Gladkikh 2015, and others). Nearly all is of liquid drops, whose works were divided by 0.78, the median ratio of the liquids' measured tensions to the calculated surface energies. On 46 pairs, changes were 0.73 J/m² off, against 0.84 for predicting none, but changes of substrate alone were no better than predicting none, and Fe, Co and Ni on silica came out about 1 J/m² too low. So the least change is supported only for a change of metal. A single contact angle, fitted to all pairs, does better, at 0.60. Pairs that reacted in the laboratory were left out, though some are allowed here, such as Ti on MgO. The angle was not scored, and the height and the barrier are unchecked. Three pairs that were found later, on Y₂O₃ and BaTiO₃, were missed by 0.4 to 0.6 J/m², and leave those figures nearly as they are. Only 16 of the listed crystals were compared, so the rest are unchecked, as are films of Sb, Bi and compounds.", "properties": {"work of adhesion": {"bar": "missed, with an error in a change of 0.73 J/m² where at most 0.45 was allowed, and 73% of signs right where 80% were needed", "least_change_taken_as_resolved": "0.8 J/m²"}}, "failed": {"a work of adhesion's change between two substrates": "an error in a change of 0.68 J/m², against a bar of 0.45 and 0.60 for predicting no change"}}, "warnings": ["A barrier below about 1 eV may be no barrier at all, since r²SCAN's Fermi level stops near its own conduction edge, which lies up to 0.8 eV below HSE06's.", "There is no Hubbard U, and no spin unless the metal is a magnet, so electrons that pass to the oxide's cations are poorly described."], "work_of_adhesion_J_per_m2": 1.12, "work_to_part_J_per_m2": 1.12, "work_to_part_before_sides_relax_J_per_m2": 1.43, "work_to_part_by_PET_MAD_J_per_m2": 0.86, "given_back_as_sides_relax_J_per_m2": {"film": 0.05, "ceramic": 0.26}, "contact_angle_degrees": 116, "metal_surface_energy_J_per_m2": 2.02, "ceramic_surface_energy_mean_of_both_faces_J_per_m2": 1.44, "first_layer_above_highest_ceramic_atom_angstrom": 1.73, "first_layer_to_nearest_ceramic_atom": {"Cu–O": {"least_angstrom": 1.94, "mean_angstrom": 2.34, "film_atoms": 12, "film_atoms_near_the_least": 8, "near_means_within_angstrom": 0.35}, "Cu–Ti": {"least_angstrom": 2.79, "mean_angstrom": 3.02, "film_atoms": 12, "film_atoms_near_the_least": 9, "near_means_within_angstrom": 0.35}}, "in_the_top_angstrom_of_a_cell_of_the_bare_face": "2 O and 2 Ti", "area_angstrom2": 75.0, "film_principal_strains": [0.041, -0.0535], "angle_as_laid_between_film_shortest_in_plane_bond_and_face_shortest_repeat_degrees": 21.6, "k_mesh": [5, 2, 1], "electron_barrier_with_HSE06_edges_eV": 0.42, "ceramic_HSE06_gap_on_its_mesh_eV": 3.39, "barrier_range_over_the_middle_atoms_eV": 0.46, "barrier_definition": "The bulk's HSE06 conduction edge, lined up on the electrostatic potential at the slab's middle atoms, less the slab's r²SCAN+rVV10 Fermi level. The range is the span of those atoms' line-ups. That span is between single sites of a thin, relaxed slab, and isn't the mean's error. In 173 test designs the innermost atoms alone moved the mean by at most about 0.25 eV.", "bulk_HSE06_and_r2SCAN_edges_seconds_on_16_CPUs": 7, "structure_relaxed_by_PET_MAD": {"cell_angstrom": [[-5.452, 0.0, 0.0], [0.0, -13.75, 0.0], [0.0, 0.0, 27.216]], "elements": ["O", "O", "O", "O", "O", "O", "Ti", "Ti", "Ti", "Ti", "Ti", "Ti", "O", "O", "O", "O", "O", "O", "O", "O", "O", "O", "O", "O", "Ti", "Ti", "Ti", "Ti", "Ti", "Ti", "O", "O", "O", "O", "O", "O", "O", "O", "O", "O", "O", "O", "Ti", "Ti", "Ti", "Ti", "Ti", "Ti", "O", "O", "O", "O", "O", "O", "O", "O", "O", "O", "O", "O", "Ti", "Ti", "Ti", "Ti", "Ti", "Ti", "O", "O", "O", "O", "O", "O", "Cu", "Cu", "Cu", "Cu", "Cu", "Cu", "Cu", "Cu", "Cu", "Cu", "Cu", "Cu", "Cu", "Cu", "Cu", "Cu", "Cu", "Cu", "Cu", "Cu", "Cu", "Cu", "Cu", "Cu", "Cu", "Cu", "Cu", "Cu", "Cu", "Cu", "Cu", "Cu", "Cu", "Cu", "Cu", "Cu", "Cu", "Cu", "Cu", "Cu", "Cu", "Cu", "Cu", "Cu", "Cu", "Cu", "Cu", "Cu"], "positions_angstrom": [[-4.374, -5.907, 5.5], [-4.374, -1.323, 5.5], [-4.374, -10.49, 5.5], [-1.648, -5.552, 5.5], [-1.648, -0.968, 5.5], [-1.648, -10.135, 5.5], [-3.099, -9.409, 6.308], [-3.099, -4.825, 6.308], [-3.099, -0.242, 6.308], [-0.374, -6.633, 6.308], [-0.374, -2.05, 6.308], [-0.374, -11.216, 6.308], [-2.025, -7.781, 6.947], [-2.025, -3.198, 6.947], [-2.025, -12.364, 6.947], [-4.751, -8.261, 6.947], [-4.751, -3.677, 6.947], [-4.751, -12.844, 6.947], [-0.508, -5.957, 7.987], [-0.508, -1.374, 7.987], [-0.508, -10.54, 7.987], [-3.234, -5.501, 7.987], [-3.234, -0.918, 7.987], [-3.234, -10.084, 7.987], [-4.836, -9.01, 8.648], [-4.836, -4.426, 8.648], [-4.836, -13.593, 8.648], [-2.11, -7.032, 8.649], [-2.11, -2.449, 8.649], [-2.11, -11.615, 8.649], [-3.622, -7.772, 9.462], [-3.622, -3.189, 9.462], [-3.622, -12.355, 9.462], [-0.896, -8.27, 9.462], [-0.896, -3.686, 9.462], [-0.896, -12.853, 9.462], [-2.102, -5.981, 10.467], [-2.1, -1.401, 10.466], [-2.088, -10.575, 10.46], [-4.822, -5.466, 10.467], [-4.82, -0.886, 10.457], [-4.824, -10.061, 10.457], [-0.896, -9.302, 11.208], [-0.891, -4.7, 11.21], [-0.891, -0.118, 11.216], [-3.62, -6.757, 11.204], [-3.625, -2.154, 11.215], [-3.62, -11.343, 11.202], [-5.24, -7.775, 11.919], [-5.228, -3.192, 11.939], [-5.18, -12.392, 11.983], [-2.5, -8.263, 11.927], [-2.503, -3.662, 11.959], [-2.467, -12.834, 11.946], [-3.717, -6.004, 12.988], [-3.744, -1.358, 12.99], [-3.665, -10.55, 12.926], [-0.979, -5.459, 12.969], [-1.006, -0.938, 12.955], [-0.961, -10.058, 12.99], [-2.664, -9.018, 13.572], [-2.666, -4.472, 13.571], [-2.63, -13.628, 13.575], [-5.404, -7.027, 13.56], [-5.403, -2.448, 13.591], [-5.322, -11.551, 13.601], [-1.438, -7.76, 14.413], [-1.381, -3.279, 14.528], [-1.188, -12.509, 14.395], [-4.17, -8.293, 14.396], [-4.098, -3.628, 14.383], [-3.868, -12.631, 14.551], [-4.633, -9.048, 16.193], [-2.309, -7.823, 16.254], [-5.531, -6.693, 16.415], [-3.789, -11.343, 16.21], [-6.96, -10.167, 16.332], [-5.149, -14.758, 16.354], [-2.958, -13.657, 16.35], [-6.146, -12.489, 16.299], [-4.201, -17.023, 16.298], [-1.914, -15.839, 16.151], [-3.326, -19.337, 16.377], [-6.52, -18.224, 16.226], [-6.24, -8.467, 18.095], [-3.944, -7.322, 18.103], [-1.716, -6.143, 18.108], [-5.334, -10.743, 18.05], [-3.106, -9.599, 18.058], [-6.767, -14.188, 18.08], [-4.507, -13.03, 18.124], [-2.212, -11.881, 18.115], [-5.822, -16.464, 18.088], [-3.523, -15.351, 18.078], [-4.923, -18.732, 18.106], [-2.613, -17.608, 18.1], [-4.68, -9.02, 19.936], [-2.409, -7.875, 19.936], [-5.589, -6.729, 19.936], [-3.772, -11.312, 19.936], [-6.952, -10.166, 19.936], [-5.135, -14.75, 19.936], [-2.863, -13.604, 19.936], [-6.043, -12.458, 19.936], [-4.226, -17.041, 19.936], [-1.954, -15.895, 19.936], [-3.317, -19.333, 19.936], [-6.498, -18.187, 19.936], [-6.27, -8.448, 21.716], [-3.999, -7.302, 21.716], [-1.727, -6.156, 21.716], [-5.362, -10.739, 21.716], [-3.09, -9.593, 21.716], [-6.725, -14.177, 21.716], [-4.453, -13.031, 21.716], [-2.182, -11.885, 21.716], [-5.816, -16.468, 21.716], [-3.545, -15.322, 21.716], [-4.908, -18.76, 21.716], [-2.636, -17.614, 21.716]]}, "structure_relaxed_by_DFT": {"cell_angstrom": [[-5.452, 0.0, 0.0], [0.0, -13.75, 0.0], [0.0, 0.0, 27.216]], "elements": ["O", "O", "O", "O", "O", "O", "Ti", "Ti", "Ti", "Ti", "Ti", "Ti", "O", "O", "O", "O", "O", "O", "O", "O", "O", "O", "O", "O", "Ti", "Ti", "Ti", "Ti", "Ti", "Ti", "O", "O", "O", "O", "O", "O", "O", "O", "O", "O", "O", "O", "Ti", "Ti", "Ti", "Ti", "Ti", "Ti", "O", "O", "O", "O", "O", "O", "O", "O", "O", "O", "O", "O", "Ti", "Ti", "Ti", "Ti", "Ti", "Ti", "O", "O", "O", "O", "O", "O", "Cu", "Cu", "Cu", "Cu", "Cu", "Cu", "Cu", "Cu", "Cu", "Cu", "Cu", "Cu", "Cu", "Cu", "Cu", "Cu", "Cu", "Cu", "Cu", "Cu", "Cu", "Cu", "Cu", "Cu", "Cu", "Cu", "Cu", "Cu", "Cu", "Cu", "Cu", "Cu", "Cu", "Cu", "Cu", "Cu", "Cu", "Cu", "Cu", "Cu", "Cu", "Cu", "Cu", "Cu", "Cu", "Cu", "Cu", "Cu"], "positions_angstrom": [[-4.374, -5.907, 5.5], [-4.374, -1.323, 5.5], [-4.374, -10.49, 5.5], [-1.648, -5.552, 5.5], [-1.648, -0.968, 5.5], [-1.648, -10.135, 5.5], [-3.099, -9.409, 6.308], [-3.099, -4.825, 6.308], [-3.099, -0.242, 6.308], [-0.374, -6.633, 6.308], [-0.374, -2.05, 6.308], [-0.374, -11.216, 6.308], [-2.025, -7.781, 6.947], [-2.025, -3.198, 6.947], [-2.025, -12.364, 6.947], [-4.751, -8.261, 6.947], [-4.751, -3.677, 6.947], [-4.751, -12.844, 6.947], [-0.508, -5.957, 7.987], [-0.508, -1.374, 7.987], [-0.508, -10.54, 7.987], [-3.234, -5.501, 7.987], [-3.234, -0.918, 7.987], [-3.234, -10.084, 7.987], [-4.836, -9.01, 8.648], [-4.836, -4.426, 8.648], [-4.836, -13.593, 8.648], [-2.11, -7.032, 8.649], [-2.11, -2.449, 8.649], [-2.11, -11.615, 8.649], [-3.622, -7.772, 9.462], [-3.622, -3.189, 9.462], [-3.622, -12.355, 9.462], [-0.896, -8.27, 9.462], [-0.896, -3.686, 9.462], [-0.896, -12.853, 9.462], [-2.096, -5.982, 10.433], [-2.093, -1.408, 10.428], [-2.086, -10.577, 10.421], [-4.816, -5.463, 10.437], [-4.811, -0.884, 10.419], [-4.824, -10.06, 10.422], [-0.921, -9.289, 11.219], [-0.903, -4.691, 11.208], [-0.905, -0.13, 11.204], [-3.631, -6.766, 11.209], [-3.645, -2.166, 11.232], [-3.641, -11.338, 11.19], [-5.227, -7.773, 11.896], [-5.219, -3.18, 11.915], [-5.172, -12.398, 11.961], [-2.487, -8.27, 11.906], [-2.491, -3.663, 11.948], [-2.458, -12.834, 11.91], [-3.703, -6.006, 12.97], [-3.742, -1.34, 12.966], [-3.663, -10.543, 12.896], [-0.963, -5.465, 12.947], [-1.016, -0.948, 12.93], [-0.949, -10.068, 12.967], [-2.673, -9.027, 13.59], [-2.66, -4.488, 13.579], [-2.629, -13.616, 13.555], [-5.407, -7.023, 13.564], [-5.415, -2.438, 13.605], [-5.316, -11.55, 13.588], [-1.458, -7.745, 14.38], [-1.379, -3.282, 14.515], [-1.187, -12.512, 14.362], [-4.194, -8.319, 14.37], [-4.097, -3.632, 14.343], [-3.862, -12.622, 14.525], [-4.647, -9.04, 16.164], [-2.306, -7.833, 16.212], [-5.544, -6.684, 16.383], [-3.774, -11.334, 16.163], [-6.96, -10.167, 16.283], [-5.139, -14.764, 16.308], [-2.952, -13.658, 16.325], [-6.149, -12.488, 16.254], [-4.198, -17.026, 16.246], [-1.909, -15.838, 16.146], [-3.343, -19.346, 16.335], [-6.541, -18.231, 16.19], [-6.243, -8.464, 18.049], [-3.957, -7.325, 18.054], [-1.73, -6.149, 18.059], [-5.342, -10.746, 17.993], [-3.099, -9.598, 18.001], [-6.754, -14.186, 18.037], [-4.504, -13.028, 18.068], [-2.218, -11.887, 18.063], [-5.825, -16.472, 18.032], [-3.529, -15.353, 18.03], [-4.926, -18.73, 18.056], [-2.619, -17.608, 18.046], [-4.683, -9.024, 19.864], [-2.412, -7.878, 19.864], [-5.592, -6.732, 19.864], [-3.775, -11.316, 19.864], [-6.955, -10.17, 19.864], [-5.138, -14.753, 19.864], [-2.866, -13.607, 19.864], [-6.046, -12.462, 19.864], [-4.229, -17.045, 19.864], [-1.958, -15.899, 19.864], [-3.32, -19.337, 19.864], [-6.501, -18.191, 19.864], [-6.274, -8.451, 21.644], [-4.002, -7.305, 21.644], [-1.73, -6.16, 21.644], [-5.365, -10.743, 21.644], [-3.093, -9.597, 21.644], [-6.728, -14.18, 21.644], [-4.456, -13.034, 21.644], [-2.185, -11.889, 21.644], [-5.819, -16.472, 21.644], [-3.548, -15.326, 21.644], [-4.911, -18.764, 21.644], [-2.639, -17.618, 21.644]]}, "run_times": ["search of a film's placings with PET-MAD (120 atoms): 74 s on 16 vCPUs (AMD EPYC).", "r²SCAN+rVV10 relaxation of a slab, 5 runs (48 to 120 atoms): 48 to 430 s each on 16 vCPUs (AMD EPYC, Intel Xeon).", "r²SCAN+rVV10 levels of a slab (120 atoms): 88 s on 16 vCPUs (AMD EPYC)."]}